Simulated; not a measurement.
{"material": "amorphous SiO₂/largely crystalline HfO₂ with an oxide layer of 75% Y and 25% Ti", "family": "dipole layers between amorphous silica and largely crystalline hafnia", "design": {"dopant": "Ti", "codopant": "Y", "share": 75}, "added_cations_1e14_per_cm2": {"Ti": 1.81, "Y": 5.44}, "method": "Learned potentials made this structure. NEP89 quenched the two films, and PET-MAD relaxed them, and then, with every mass set to 25 u, melted the middle of the stack at 5000 K, held it at 3200 K for 4.5 ps, cooled it to 1400 K in 9 ps and then to 100 K, and relaxed it. r²SCAN at 500 eV (PAW, Γ point, dipole correction) then relaxed it for up to 12 steps, towards 0.12 eV/Å. Atoms tagged 0 stayed where the potentials put them, and those tagged 2 moved as one body. The undoped stacks' and crystalline oxides' values were calculated beforehand in the DFT code, with the same PAW files. A threshold shift is the vacuum step of a blank, which is the same stack with a layer of HfO₂, less this stack's.", "check_against_measurements": "This method missed its check: for six elements, differences between mean shifts were 0.32 V off, where 0.25 was allowed and predicting no change gives 0.44. That supports a large change's direction, and not its size. The other quantities are unchecked. Measured with Ti alone, in other stacks: about +0.25 V for 1 nm of its oxide (Maeng et al., Applied Physics Letters 96, 082905, 2010). Measured with Y alone, in other stacks: −0.14 V for 0.1 nm of its oxide, and −0.22 V for 0.7 nm (Zheng et al., IEEE Transactions on Electron Devices, 2022).", "limits": "There is no silicon channel, gate metal or fixed charge, and the layer was put at the interface by hand. The potentials have no explicit long-range electrostatics. PET-MAD's energies favour large dipoles more than r²SCAN's do, so it probably exaggerates differences between layers. The slab's free faces can set its gap. The melt's height is fixed by an assumed volume for each oxide, which the added thickness mostly repeats.", "note": "This is one small glass. Its step scatters from glass to glass by 0.6 to 1.2 V, depending on the layer, so only the mean of many is a prediction. A state's shares are as the DFT code divides it among the atoms, and another division would give other shares.", "zero_of_the_shifts": "The blank only adds HfO₂ to HfO₂, which should shift nothing, yet its vacuum step lies 0.26 ± 0.05 V from that of the stack with no layer, for an unknown cause. So the zero of these shifts is unsure by about that much, and those from the blank were mostly more negative than the measured ones. This layer's mean shift is negative from the blank and positive from the stack with no layer, so the calculation doesn't show which way it moves a threshold.", "threshold_shift_of_all_cells_V": {"mean": -0.217, "standard_error": 0.07, "cells": 128, "mean_from_the_stack_with_no_layer": 0.047}, "r2SCAN": {"vacuum_step_hafnia_less_silica_eV": -2.604, "slab_gap_eV": 2.831, "highest_filled_state_shares": {"Si": 0.02, "O": 0.96, "Hf": 0.0, "Y": 0.01, "Ti": 0.0}, "lowest_empty_state_shares": {"Si": 0.0, "O": 0.21, "Hf": 0.04, "Y": 0.0, "Ti": 0.74}, "threshold_shift_V": 0.809, "largest_force_left_eV_per_angstrom": 0.094, "dopants": {"Ti": {"effective_coordination_number": 4.33, "oxygen_bond_angstrom": 1.884, "share_of_its_oxygens_on_Si": 0.1, "share_of_its_oxygens_on_Hf": 0.8}, "Y": {"effective_coordination_number": 5.24, "oxygen_bond_angstrom": 2.268, "share_of_its_oxygens_on_Si": 0.28, "share_of_its_oxygens_on_Hf": 0.64}}, "Si_O_Si_bridges": 44, "oxygens_on_one_Si": 8, "O_O_bonds": 0}, "structure_from_the_learned_potentials": {"cell_angstrom": [10.5, 10.5, 29.0], "elements": "Si O O Si O O Si O O O O O O O O O O O Si Si O Si O O O O Si Si O O Si O O Si Si O Si O Si Si O O O O Si Si O O O O O O O Si Si O O O Si Si Si O O Si O O O Si O O O Si O O O O Hf O O O O Hf O O O O Hf O O O O O O Hf O Hf O O Hf O O O O Hf Hf Hf Hf Hf O Hf Hf Hf Hf O Hf Hf Hf O Hf O O O O Hf O Hf O O O O O O O O O O Hf O O Hf O Hf O O O O Y Y O Y O Y Ti O Y O O O O Y O O Ti O O", "tags": "001001101000110110010000100110111011001001111000011011011100100101110101111211211112112222121222212212221121211121221122111221112212122211222112111111111111111111111", "positions_angstrom": [[9.808, 4.388, 5.965], [6.827, 3.411, 7.759], [9.481, 6.854, 12.085], [0.954, 9.727, 6.413], [6.502, 7.398, 5.417], [4.916, 6.809, 9.826], [2.996, 4.51, 9.175], [2.878, 5.903, 8.321], [8.612, 7.527, 9.749], [0.759, 0.532, 5.427], [5.803, 4.938, 5.969], [9.678, 7.114, 7.421], [6.795, 8.447, 13.292], [3.215, 1.62, 11.683], [9.866, 4.404, 7.58], [2.965, 8.327, 9.101], [7.585, 2.963, 12.328], [4.779, 7.23, 7.254], [6.358, 0.833, 6.401], [6.327, 3.192, 11.392], [8.28, 4.0, 5.571], [10.03, 7.358, 5.858], [0.396, 3.266, 5.473], [7.738, 0.859, 7.3], [6.31, 4.451, 10.282], [0.888, 8.255, 5.732], [6.811, 3.658, 6.163], [9.903, 6.894, 10.531], [2.368, 9.772, 11.168], [4.859, 0.7, 7.117], [10.432, 4.08, 9.102], [2.988, 7.286, 11.555], [5.296, 6.29, 12.333], [3.263, 0.778, 7.551], [5.839, 3.422, 9.061], [3.399, 4.885, 10.727], [3.914, 7.117, 8.597], [10.159, 9.804, 7.435], [3.885, 2.318, 12.959], [6.037, 6.415, 6.612], [4.265, 3.652, 8.578], [9.503, 7.443, 14.508], [6.022, 2.14, 10.103], [1.554, 3.788, 9.061], [4.196, 6.246, 11.182], [0.844, 1.93, 6.278], [7.196, 6.24, 7.771], [6.655, 10.052, 5.42], [10.175, 5.834, 5.291], [0.989, 1.263, 10.28], [10.254, 5.462, 9.934], [2.39, 1.992, 6.841], [0.656, 7.915, 10.415], [2.47, 0.77, 10.559], [7.415, 8.677, 5.814], [9.616, 0.816, 12.068], [9.67, 2.962, 10.025], [3.271, 0.856, 9.158], [9.21, 0.554, 7.947], [8.287, 7.394, 8.189], [9.912, 1.414, 10.598], [6.299, 2.237, 5.556], [8.869, 8.301, 5.17], [2.221, 8.302, 10.555], [10.222, 1.77, 7.477], [7.521, 5.89, 13.622], [5.042, 3.301, 12.389], [6.251, 6.904, 13.489], [7.6, 8.695, 7.456], [9.066, 0.484, 9.54], [2.43, 9.941, 7.081], [9.136, 6.176, 13.541], [2.465, 4.069, 16.343], [5.904, 9.093, 16.368], [6.133, 5.6, 20.174], [6.245, 9.096, 23.819], [4.534, 7.458, 16.479], [1.141, 5.86, 18.199], [2.747, 9.098, 23.821], [9.739, 5.542, 20.067], [9.795, 0.259, 20.208], [0.713, 0.977, 16.058], [8.264, 2.924, 17.927], [4.491, 6.693, 21.817], [6.366, 2.815, 19.607], [0.188, 9.81, 15.189], [4.49, 2.695, 23.393], [9.743, 6.657, 23.778], [0.993, 9.418, 22.008], [2.743, 3.844, 23.83], [6.314, 3.35, 15.99], [6.241, 1.402, 23.764], [0.954, 3.193, 18.198], [2.744, 0.033, 22.287], [0.986, 1.447, 21.808], [6.245, 0.033, 22.291], [4.489, 1.442, 21.807], [8.137, 10.446, 18.201], [9.744, 0.037, 22.294], [9.745, 9.1, 23.825], [9.445, 8.095, 19.721], [4.494, 9.416, 22.002], [7.994, 1.446, 21.811], [4.495, 7.949, 23.397], [1.019, 1.817, 19.73], [8.058, 1.684, 19.649], [0.991, 2.695, 23.398], [2.688, 4.389, 18.35], [6.238, 3.844, 23.82], [0.914, 7.104, 19.692], [7.866, 6.639, 19.748], [9.784, 4.347, 18.305], [7.996, 7.949, 23.398], [4.679, 0.595, 18.099], [6.242, 5.284, 22.297], [2.742, 5.284, 22.303], [4.409, 6.94, 19.727], [5.346, 6.814, 14.831], [0.994, 7.951, 23.403], [9.741, 1.405, 23.768], [10.416, 2.5, 15.131], [2.682, 0.415, 20.044], [6.276, 0.333, 20.139], [9.743, 5.287, 22.304], [7.997, 6.695, 21.816], [4.505, 1.824, 19.674], [9.711, 2.812, 19.98], [4.484, 8.474, 18.329], [7.994, 4.169, 22.01], [7.997, 9.418, 22.005], [4.41, 5.927, 17.876], [2.744, 6.656, 23.774], [0.513, 0.557, 18.075], [2.739, 1.402, 23.759], [0.992, 4.171, 22.016], [6.246, 6.654, 23.768], [6.147, 9.709, 18.348], [2.876, 5.563, 20.134], [4.489, 4.166, 22.005], [7.992, 2.698, 23.398], [9.741, 3.846, 23.83], [6.476, 3.974, 17.84], [2.62, 8.081, 19.84], [0.989, 6.698, 21.82], [4.678, 1.25, 13.972], [4.462, 3.282, 18.046], [0.677, 7.403, 15.967], [2.68, 9.725, 18.107], [2.782, 8.21, 16.249], [6.045, 10.135, 14.448], [2.875, 3.049, 13.976], [8.273, 2.915, 14.31], [0.917, 4.385, 15.115], [10.214, 4.974, 16.397], [9.254, 9.683, 13.494], [7.914, 0.592, 14.459], [7.887, 5.503, 18.069], [6.56, 8.086, 19.47], [2.761, 2.922, 19.868], [4.021, 2.573, 15.837], [2.619, 0.89, 16.338], [0.624, 8.535, 18.028], [9.739, 9.657, 18.755], [9.761, 4.701, 13.8], [1.519, 5.951, 14.658]]}, "structure_after_r2SCAN": {"cell_angstrom": [10.5, 10.5, 29.0], "elements": "Si O O Si O O Si O O O O O O O O O O O Si Si O Si O O O O Si Si O O Si O O Si Si O Si O Si Si O O O O Si Si O O O O O O O Si Si O O O Si Si Si O O Si O O O Si O O O Si O O O O Hf O O O O Hf O O O O Hf O O O O O O Hf O Hf O O Hf O O O O Hf Hf Hf Hf Hf O Hf Hf Hf Hf O Hf Hf Hf O Hf O O O O Hf O Hf O O O O O O O O O O Hf O O Hf O Hf O O O O Y Y O Y O Y Ti O Y O O O O Y O O Ti O O", "tags": "001001101000110110010000100110111011001001111000011011011100100101110101111211211112112222121222212212221121211121221122111221112212122211222112111111111111111111111", "positions_angstrom": [[9.808, 4.388, 5.965], [6.827, 3.411, 7.759], [9.472, 6.992, 12.045], [0.954, 9.727, 6.413], [6.502, 7.398, 5.417], [4.902, 6.822, 9.835], [2.999, 4.514, 9.17], [2.878, 5.903, 8.321], [8.619, 7.563, 9.738], [0.759, 0.532, 5.427], [5.803, 4.938, 5.969], [9.678, 7.114, 7.421], [6.778, 8.601, 13.132], [3.076, 1.78, 11.628], [9.866, 4.404, 7.58], [2.98, 8.344, 9.094], [7.573, 3.088, 12.285], [4.779, 7.23, 7.254], [6.358, 0.833, 6.401], [6.311, 3.279, 11.352], [8.28, 4.0, 5.571], [10.03, 7.358, 5.858], [0.396, 3.266, 5.473], [7.738, 0.859, 7.3], [6.31, 4.506, 10.225], [0.888, 8.255, 5.732], [6.811, 3.658, 6.163], [9.932, 6.968, 10.501], [2.449, 9.826, 11.181], [4.859, 0.7, 7.117], [10.45, 4.131, 9.097], [2.965, 7.326, 11.554], [5.26, 6.343, 12.335], [3.263, 0.778, 7.551], [5.838, 3.437, 9.042], [3.378, 4.912, 10.726], [3.914, 7.117, 8.597], [10.159, 9.804, 7.435], [3.781, 2.509, 12.866], [6.037, 6.415, 6.612], [4.265, 3.652, 8.578], [9.413, 7.623, 14.454], [6.021, 2.18, 10.114], [1.561, 3.793, 9.055], [4.163, 6.278, 11.18], [0.844, 1.93, 6.278], [7.196, 6.24, 7.771], [6.655, 10.052, 5.42], [10.175, 5.834, 5.291], [0.958, 1.183, 10.154], [10.302, 5.525, 9.93], [2.39, 1.992, 6.841], [0.668, 8.01, 10.395], [2.454, 0.81, 10.52], [7.415, 8.677, 5.814], [9.642, 0.898, 12.034], [9.706, 3.011, 10.029], [3.306, 0.874, 9.157], [9.21, 0.554, 7.947], [8.287, 7.394, 8.189], [9.915, 1.451, 10.548], [6.299, 2.237, 5.556], [8.869, 8.301, 5.17], [2.24, 8.363, 10.542], [10.222, 1.77, 7.477], [7.473, 6.056, 13.608], [5.012, 3.404, 12.321], [6.219, 7.077, 13.409], [7.6, 8.695, 7.456], [9.023, 0.523, 9.536], [2.43, 9.941, 7.081], [9.086, 6.349, 13.49], [2.37, 4.325, 16.219], [5.812, 9.489, 16.197], [6.021, 6.054, 20.021], [6.128, 9.554, 23.643], [4.466, 7.853, 16.353], [1.111, 6.343, 17.955], [2.63, 9.557, 23.645], [9.656, 5.976, 19.877], [9.691, 0.676, 20.034], [0.603, 1.178, 15.855], [8.174, 3.299, 17.735], [4.375, 7.151, 21.641], [6.282, 3.234, 19.428], [0.06, 9.985, 15.066], [4.373, 3.154, 23.217], [9.626, 7.115, 23.602], [0.876, 9.876, 21.832], [2.626, 4.302, 23.654], [6.224, 3.618, 15.843], [6.124, 1.861, 23.588], [0.859, 3.665, 18.13], [2.627, 0.491, 22.112], [0.869, 1.906, 21.632], [6.128, 0.492, 22.115], [4.372, 1.901, 21.631], [8.032, 10.861, 18.024], [9.628, 0.496, 22.118], [9.628, 9.559, 23.65], [9.336, 8.51, 19.539], [4.378, 9.874, 21.826], [7.877, 1.905, 21.636], [4.378, 8.408, 23.222], [0.922, 2.241, 19.562], [7.96, 2.09, 19.464], [0.874, 3.154, 23.222], [2.604, 4.798, 18.182], [6.121, 4.302, 23.645], [0.825, 7.516, 19.498], [7.761, 7.056, 19.566], [9.649, 4.728, 18.138], [7.879, 8.408, 23.222], [4.568, 1.035, 17.887], [6.125, 5.742, 22.121], [2.625, 5.743, 22.127], [4.292, 7.36, 19.562], [5.307, 7.143, 14.749], [0.877, 8.41, 23.227], [9.625, 1.863, 23.592], [10.305, 2.736, 15.054], [2.577, 0.846, 19.867], [6.141, 0.756, 19.958], [9.627, 5.745, 22.128], [7.88, 7.154, 21.64], [4.41, 2.244, 19.491], [9.583, 3.222, 19.82], [4.398, 8.9, 18.184], [7.877, 4.628, 21.835], [7.881, 9.876, 21.829], [4.296, 6.331, 17.734], [2.627, 7.115, 23.598], [0.392, 0.992, 17.893], [2.622, 1.86, 23.583], [0.876, 4.629, 21.84], [6.13, 7.112, 23.592], [6.044, 10.145, 18.149], [2.737, 6.006, 19.968], [4.372, 4.625, 21.83], [7.875, 3.156, 23.222], [9.624, 4.305, 23.654], [6.376, 4.346, 17.644], [2.518, 8.512, 19.682], [0.873, 7.156, 21.644], [4.525, 1.443, 13.912], [4.376, 3.691, 17.89], [0.628, 7.681, 15.859], [2.581, 10.115, 17.95], [2.708, 8.544, 16.109], [5.931, 10.34, 14.198], [2.797, 3.31, 13.854], [8.181, 3.117, 14.271], [0.861, 4.645, 14.978], [10.144, 5.268, 16.264], [9.125, 9.795, 13.39], [7.794, 0.768, 14.317], [7.763, 5.891, 17.899], [6.511, 8.516, 19.233], [2.681, 3.345, 19.717], [3.922, 2.811, 15.731], [2.495, 1.149, 16.166], [0.544, 8.963, 17.88], [9.631, 10.066, 18.582], [9.712, 4.879, 13.724], [1.445, 6.212, 14.524]]}, "run_times": ["melt and quench of 2 cells with the learned potential PET-MAD, 64 runs (165 atoms): 2,120 to 9,281 s each on 4 vCPUs (AMD EPYC, Intel Xeon).", "r²SCAN relaxation, 128 runs (165 atoms): 113 to 1,138 s each on 16 vCPUs (AMD EPYC, Intel Xeon).", "HSE06 single point, 4 runs (165 atoms): 720 to 931 s each on 16 vCPUs (Intel Xeon)."]}